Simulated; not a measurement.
{"formula": "SrTiIr", "space_group": "P4/nmm", "property": "Mössbauer parameters", "of": {"nucleus": "193Ir"}, "method": {"name": "r²SCAN", "program": "dft", "known_error": "These runs use's own PAW data, which differ from the ground state's."}, "notes": ["Spin–orbit coupling is left out, which can move the gradients at and beside Ir. In our tests it moved some heavy elements' by next to nothing, and Bi's in Bi₂Se₃ by over half."], "values": {"sites": {"Ir": {"isomer_shift_mm_per_s": 2.97, "quadrupole_splitting_mm_per_s": -1.93, "Vzz_1e21_V_per_m2": -12.5, "asymmetry": 0, "Vzz_axis": "along c"}}}, "structure": {"origin_choice": 2, "cell": {"a": 4.267, "c": 8.517}, "sites": [["Sr", "2c", 0.25, 0.25, 0.3287], ["Ti", "2a", 0.75, 0.25, 0], ["Ir", "2c", 0.25, 0.25, 0.8419]], "relaxed_in": "r²SCAN", "starting_structure": "a calculated one from the Alexandria database"}, "ground_state": {"method": "r²SCAN", "program": "dft", "energy_above_hull_meV_per_atom": null, "magnetic_order": "none"}, "notes_on_the_results": {"notes": ["The parameters are for atoms at rest. Velocities are for the γ ray of 73 keV. The splitting has the sign of eQVzz, for the ground level's tabulated quadrupole moment Q of +751 mb (Stone, IAEA, INDC(NDS)-0833, 2021).", "By Löwdin's projections in the DFT code, Ir's d orbitals hold 8.11 electrons, and dxy + dx²−y² − (dxz + dyz)/2 − dz² is −0.03, with z along the axis of Vzz. These counts move charge from anions to cations, so they compare only between sites with like neighbours, and to about 0.03 electron. A positive imbalance makes Vzz more positive, but uneven p orbitals, which aren't counted, often outweigh it.", "The isomer shift is against Ir metal, from the density at the nucleus by a straight line that is fitted to the measured shifts of 7 sites. So few sites make the known error itself unsure, and five of them are complex ions, which we calculated in salts of our own choice.", "The remaining notes are on the crystal's structure and ground state.", "We don't give the energy above the hull, which is in doubt."]}, "run_times": {"this_property": ["r²SCAN single point with electric field gradients (6 atoms, 2,560 k-points): 31 s on 4 vCPUs (Intel Xeon).", "r²SCAN single point with electric field gradients on a coarser k-mesh as a check (6 atoms, 1,210 k-points): 24 s on 4 vCPUs (Intel Xeon).", "r²SCAN single point (6 atoms, 512 k-points): 12 s on 4 vCPUs (AMD EPYC).", "Together these used 4.5 vCPU-minutes."]}}